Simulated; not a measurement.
{"formula": "Cu2SnTe4", "space_group": "I-42m", "property": "relaxed structure and formation energy", "method": {"name": "r²SCAN+rVV10", "program": "dft"}, "notes": ["A learned potential took the relaxation's first steps, and DFT finished it. No distortion of lower symmetry was looked for, except any that an order of spins or orbitals brings, so the crystal may be unstable against one.", "The values with spin–orbit coupling rest on a further run, with no atom moved. All the others leave it out.", "The hull is built from a list of measured and predicted phases of these elements, in the same method. Most of those were relaxed by a learned potential and then loosely by DFT, which in a few left the potential's cell as it was.", "In our tests the cohesive energies of 22 transition metals missed by 0.4 eV per atom on average, and a compound carries its elements' errors in proportion.", "The states at the Fermi level are averaged over about 0.1 eV.", "The formation energy is relative to fcc Cu, grey Sn and trigonal Te.", "Our list of phases has no other structure of this formula, so none was compared."], "structure": {"cell": {"a": 5.975, "c": 11.191}, "sites": [["Cu", "4d", 0, 0.5, 0.25], ["Sn", "2a", 0, 0, 0], ["Te", "8i", 0.2162, 0.2162, 0.372]], "relaxed_in": "r²SCAN+rVV10", "before_relaxation": {"source": "a calculated one from the Alexandria database", "space_group": "I-42m", "cell": {"a": 6.044, "c": 11.386}, "sites": [["Cu", "4d", 0, 0.5, 0.25], ["Sn", "2a", 0, 0, 0], ["Te", "8i", 0.2155, 0.2155, 0.3717]]}}, "values": {"formation_energy_eV_per_atom": -0.087, "energy_above_hull_meV_per_atom": 57, "cohesive_energy_eV_per_atom": 3.19, "band_gap_eV": 0.0, "states_at_fermi_level_per_eV_per_atom": 0.55, "unenhanced_sommerfeld_coefficient_mJ_per_K2_per_mol_of_atoms": 1.29, "density_g_per_cm3": 6.29, "volume_Å3_per_atom": 28.54, "magnetic_order": "none", "formation_energy_with_spin_orbit_eV_per_atom": -0.088, "band_gap_with_spin_orbit_eV": 0.0, "states_at_fermi_level_with_spin_orbit_per_eV_per_atom": 0.48, "dimensions_of_bonding": 3, "is_polar": false, "nearest_neighbours_Å": {"Cu–Te": 2.53, "Sn–Te": 2.79}, "neighbours": {"Cu": "4 Te at 2.53 Å [CuTe₄ tetrahedron, angles 107 to 115°]", "Sn": "4 Te at 2.79 Å [SnTe₄ tetrahedron, angles 105 to 118°]", "Te": "2 Cu at 2.53 Å (113° apart) and 1 Sn at 2.79 Å"}, "lowest_mixture_of_other_formulas": [{"formula": "Cu5Sn2Te7", "space_group": "C2", "share_of_atoms": 0.8, "formation_energy_eV_per_atom": -0.16, "structure_is_from": "the Materials Project"}, {"formula": "Te", "share_of_atoms": 0.133}, {"formula": "Sn3Te4", "space_group": "R-3m", "share_of_atoms": 0.067, "formation_energy_eV_per_atom": -0.252, "structure_is_from": "Alexandria"}], "energy_above_that_mixture_meV_per_atom": 57}, "notes_on_the_results": {"notes": ["Through its 4 Te, Cu shares corners with 4 Cu (Cu–Te–Cu 113°) and 4 Sn. Through its 4 Te, Sn shares corners with 8 Cu.", "No lower state came from starting with parallel or opposed spins."], "on_the_method": {"known_error": "On compounds with a large volume per atom in our tests, it missed measured formation enthalpies by 0.06 eV per atom and volumes by 1.7% on average. Its competing phases and elements may have used any of our builds. Put on one zero, their energies agreed within 0.13 meV per atom in nine of ten, but about one magnetic run in fifty ended in another state."}}, "run_times": {"relaxation_and_ground_state": ["The learned potential PET-MAD, first guess at the structure, which DFT may not use (7 atoms): 9 s on 4 vCPUs (Intel Xeon).", "r²SCAN+rVV10 single point, 8 runs (7 atoms): from 10 s to 19 s (both of those: 200 k-points, spin-polarised, light settings) on 4 vCPUs (AMD EPYC), summing to 1.8 min.", "r²SCAN+rVV10 single point, 4 runs (14 atoms, spin-polarised, light settings): from 10 s (100 k-points) to 14 s (108 k-points) on 16 vCPUs (AMD EPYC), summing to 50 s.", "r²SCAN+rVV10 relaxation, 3 runs (7 atoms, 200 k-points): from 7 s (2 steps) to 21 s (spin-polarised, 6 steps) on 16 vCPUs (AMD EPYC), summing to 45 s.", "r²SCAN+rVV10 single point with band energies (7 atoms, 245 k-points, bands at 105 k-points): 11 s on 16 vCPUs (AMD EPYC).", "r²SCAN+rVV10 single point with density of states (7 atoms, 5×5×5 k-mesh, 10×10×10 k-mesh for the density of states): 20 s on 4 vCPUs (AMD EPYC).", "r²SCAN+rVV10+SOC single point with density of states (7 atoms, 5×5×5 k-mesh, 10×10×10 k-mesh for the density of states): 22 s on 16 vCPUs (AMD EPYC).", "Together these used 43 vCPU-minutes."]}}